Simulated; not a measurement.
{"film": "amorphous InGaZnO₄ (cooled at 3 K/ps)", "defect": "one added H", "method": "Plane-wave PAW DFT in VASP 6.6.1, with the potentials In_d, Ga_d_GW, Zn, O and H, at 450 eV, in a periodic amorphous cell of about 72 metal atoms, made self-consistent at the one k-point (¼, ¼, ¼). Each run begins with a rough one in PBEsol, which in a charged cell gives a BRMIX warning, as it starts from neutral atoms. Every run is a single point at a structure that r²SCAN relaxed in our DFT code, in a cell that a learned potential had quenched. A defect's structure is a minimum from a search about one site. It needn't be the lowest there, nor its charge the stable one. The cell has one defect for about 100 O, and a uniform background cancels any charge. Its O are matched to the perfect film's by the least movement, which also names any vacant site, and a distance from the defect is from the nearest of that site and its H. r²SCAN and LAK are meta-GGAs, and HSE06 is a screened hybrid. A shift is a core electron's binding energy, as XPS sees it, less its element's mean in the perfect cell. An initial-state shift has no hole, and is that of the depth of r²SCAN's 1s level, for the metals too. A shift with the hole comes from the cost in total energy of taking an electron from one atom's O 1s, In 3d, Ga 2p or Zn 2p shell and out of the cell, while the valence electrons relax, without spin, and the atoms and the other core electrons are held. That cost less the 1s level's depth is set against its mean over eight O, or two atoms of that metal, drawn at random from the perfect cell, and the difference is added to the initial-state shift. A defect's cell is aligned with the perfect one on the levels of the half of the atoms that lie furthest from the defect. The atoms described are any hydroxyl's O, the nearest metal to any H on metal and, where electrons are trapped, the nearby metal or pair of metals whose spheres gain most s electrons in r²SCAN. Beside an H, those must also match the metals that hold the electrons in our DFT code. If that leaves no O or no metal, the most changed one is added, which is that within 4 Å whose 1s level the defect moves most, up or down. In, Ga and Zn count as bonded to O within 2.65, 2.35 and 2.5 Å, and to H within 2.45, 2.2 and 2.25, and H to O within 1.3.", "film's_making": "The film is modelled by 8 cubic, periodic and stoichiometric cells of 168 atoms, with no surface and no hydrogen of their own. A learned potential cooled each from a melt, at 3 K/ps from 1,900 to 700 K, at no pressure. r²SCAN relaxed the cells to zero pressure, though a cube keeps a shear stress of about 1 GPa, and aged them: it put a vacancy (neutral, and +2) or a proton at each O, or a hydride beside each metal atom, relaxed, undid that and relaxed again, and kept any form that was over 0.04 eV lower with no O–O or metal–metal bond. A wider search can still find lower ones. A sputtered or ALD film isn't made so, and its structure may differ.", "known_errors": "An initial-state shift can have the wrong sign beside a defect: in our first 450 or so defects, r²SCAN's hole added 0.4 to 1.0 eV at a hydroxyl, and took 0.3 to 1.0 eV from a metal with trapped electrons, 0.2 ± 0.1 from a hydride's metal and 0.1 ± 0.2 from an O beside a vacancy. Beside a charged defect that was alone, with no free carriers, the shifts would be roughly 0.2 eV higher for each positive charge and lower for each negative one, which can be 100% of them, and that isn't added. The few drawn atoms leave the zero of the shifts with a hole unsure by about 0.04 eV, or 8% of a shift of 0.5 eV. In five defects' cells, a cutoff of 600 eV or four k-points moved r²SCAN's shifts by at most 0.01 eV, or 2% of their mean size. Between gases, such shifts were within about 5% of those of PySCF with all electrons, though each metal had only two or three gases. No larger cell was tried, and no second code has repeated a film.", "lab_check": "Against hydroxyls' measured O 1s shifts in eight crystalline hydroxides and oxyhydroxides, r²SCAN's were 14% (0.16 eV) off on average, mostly too small, which passes our bar of 25%. LAK's and HSE06's were 12% off. In amorphous InGaZnO₄, ZnGa₂O₄ and ZnAl₂O₄, seven separations of O 1s from a metal's line, less the same in that metal's own oxide, were 92% (0.23 eV) off in r²SCAN, which misses that bar, though the sources themselves scatter by 0.1 to 0.3 eV. The shifts of metal–metal bonds in GaSe and InSe had the right sign and were 33% too small, but are too few for a test. No shift at a vacancy or a hydride was checked.", "series": "XPS shifts: added H atoms in amorphous InGaZnO₄ (cooled at 3 K/ps)", "cell": {"name": "cell 5, site 112", "atoms_with_no_defect": "In24 Ga24 Zn24 O96", "side_Å": 12.88, "film's_density_g/cm³": 5.88}, "charge": "−1", "hydrogen_is": "H on metal", "atoms_within_4_Å_of_the_defect_or_described_below,_by_their_numbers_in_this_cell,_xyz_in_Å": "H 168: 0.00 0.00 0.00; Zn 62: -1.36 -0.42 -0.82; Zn 53: 0.08 -1.28 1.29; O 94: -2.03 -1.72 0.61; O 142: 1.11 -2.49 -0.22; O 99: -0.93 -0.21 2.69; O 146: 2.23 -0.81 1.69; O 131: -0.71 2.71 0.93; O 104: -0.57 0.17 -2.92; Ga 31: -1.35 1.54 2.19; O 112: -2.61 1.02 -1.33; O 128: 1.91 2.54 -0.90; Zn 48: 1.22 2.99 0.91; Zn 68: 1.32 0.30 -3.09; In 12: 3.07 -1.60 -0.30; O 97: -1.92 -2.04 -2.09; O 108: 1.15 1.95 2.67; Zn 59: -0.19 -3.08 -1.69; O 105: 2.74 -0.67 -2.15; Ga 26: 2.55 0.77 2.58; O 85: -3.13 1.14 1.66; In 1: -2.06 3.07 -0.51; O 167: -0.06 -3.22 2.22", "about_this_form": ["This form came from a search for H on metal, which usually isn't the lowest at this charge: in r²SCAN a hydroxyl beside a metal–metal bond is often lower.", "The film doesn't go back once this defect is undone, so its changes include a lasting rearrangement."], "atoms": [{"line": "O 1s of atom 167", "is": "the most changed O within 4 Å", "neighbours_(and_how_many_O_each_metal_has)": "Ga at 1.87 Å (4 O), In at 2.13 Å (5 O), Zn at 2.15 Å (5 O), In at 2.55 Å (6 O)", "from_the_defect_Å": 3.91, "in_the_perfect_film": "Ga at 1.88 Å (4 O), Zn at 2.05 Å (5 O), In at 2.16 Å (5 O), In at 2.51 Å (6 O)", "moved_from_there_Å": 0.07, "initial-state_shift_in_r²SCAN_eV": 0.05, "of_which_the_change_from_the_perfect_film_eV": -0.34, "shift_with_the_hole_eV": {"r²SCAN": -0.17, "LAK": -0.18, "HSE06": -0.18}}, {"line": "Zn 2p of atom 62", "is": "the nearest metal to an H on metal", "neighbours": "O at 1.97, 2.05, 2.14 and 2.32 Å; H at 1.65 Å; nearest metal Zn at 2.70 Å", "from_the_defect_Å": 1.65, "in_the_perfect_film": "O at 1.96, 2.02, 2.03, 2.10 and 2.30 Å; nearest metal Zn at 2.76 Å", "moved_from_there_Å": 0.11, "initial-state_shift_in_r²SCAN_eV": 0.4, "of_which_the_change_from_the_perfect_film_eV": 0.31, "shift_with_the_hole_eV": {"r²SCAN": 0.16, "LAK": 0.17, "HSE06": 0.15}}], "other_atoms_within_4_Å": {"columns": "the atom (and its neighbours), its distance from the defect in Å, its initial-state shift in r²SCAN, and the change in that from the perfect film, in eV", "rows": ["Zn 53 (5 O and 1 H, was 5 O) 1.82 0.02 0.11", "O 94 (In2Zn2) 2.73 -0.65 -0.18", "O 142 (InGaZn2, was InZn3) 2.73 -0.21 -0.01", "O 99 (In2GaZn, was InGaZn) 2.85 -0.03 -0.08", "O 146 (InGaZn2) 2.91 0.16 -0.14", "O 131 (InGaZn) 2.95 0.23 -0.08", "O 104 (Ga2Zn2) 2.98 0.03 -0.01", "Ga 31 (4 O) 3.00 0.11 0.02", "O 112 (In2GaZn) 3.10 0.13 -0.06", "O 128 (InGaZn) 3.31 -0.04 0.01", "Zn 48 (4 O) 3.36 0.14 0.00", "Zn 68 (4 O) 3.38 0.34 0.08", "In 12 (6 O, was 5 O) 3.48 0.26 -0.17", "O 97 (Ga2Zn2) 3.50 0.77 0.15", "O 108 (InGaZn) 3.51 0.10 0.10", "Zn 59 (4 O) 3.52 0.24 0.08", "O 105 (InGaZn) 3.55 0.16 -0.11", "Ga 26 (4 O) 3.71 -0.25 0.06", "O 85 (In2GaZn) 3.72 -0.04 -0.01", "In 1 (5 O) 3.73 0.06 0.06"]}, "initial-state_shifts_in_r²SCAN_of_the_cell's_96_O": {"mean_change_from_the_perfect_film_of_the_13_within_4_Å_eV": -0.06, "greatest_eV": {"here": 0.84, "at_the_same_sites_in_the_perfect_film": 0.79}, "number_over_+0.8_eV": {"here": 1, "at_the_same_sites_in_the_perfect_film": 0}}, "rough_addition_to_the_shifts_beside_the_defect_if_it_were_alone,_with_no_background_or_free_carriers,_as_a_point_charge_in_the_film's_calculated_static_permittivity_eV": -0.2, "mean_seconds_for_one_hole_on_16_vCPUs,_with_the_last_two_starting_from_r²SCAN's_orbitals": {"the start in PBEsol": 274, "r²SCAN": 477, "LAK": 474, "HSE06": 2668}, "run_times": ["r²SCAN ground state, with core levels and field gradients, in VASP, 2 runs (168 to 169 atoms): 516 to 863 s each on 16 vCPUs (AMD EPYC, Intel Xeon).", "single points with a core hole in r²SCAN, then LAK, then HSE06, in VASP, 2 runs (169 atoms): 3,867 to 3,922 s each on 16 vCPUs (AMD EPYC).", "LAK ground state, with core levels and field gradients, in VASP (169 atoms): 981 s on 16 vCPUs (AMD EPYC).", "HSE06 ground state, with core levels and field gradients, in VASP (169 atoms): 3,013 s on 16 vCPUs (Intel Xeon)."]}